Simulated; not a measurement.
{"formula": "Tl2NiCl5", "space_group": "P4/mmm", "property": "Bader charges", "method": {"name": "r²SCAN+U+rVV10 (U = 2.4 eV on Ni), with Bader's analysis of the density", "program": "our DFT code", "known_error": "In our tests on over 100 crystals, our DFT code's and VASP's mean charges of an element differed by 0.01 e in the median, and by about 0.3 e at most, in perchlorates, where our DFT code's match a calculation with all the electrons."}, "notes": ["Sites are numbered by element in the order of the structure's list, and are given only where an element's atoms differ by 0.05 e or more.", "A Bader charge is not an oxidation state: in a salt it's usually smaller, and in an alloy it also counts how the atoms share the space.", "Our own script averages the atoms' charges, and gives any maximum of the density on a bond between two like atoms of a non-metal or metalloid to those atoms.", "The values leave out spin–orbit coupling.", "The remaining notes are on the crystal's structure and ground state.", "In our tests on five chlorides and bromides, the gap in r²SCAN with a U was up to 1.5 eV too narrow.", "r²SCAN+U+rVV10 can choose the wrong magnetic order, or give one to a crystal that really has none."], "values": {"mean_charges_e": {"Tl": 0.79, "Ni": 1.16, "Cl": -0.55}, "charges_of_unlike_sites_e": {"Cl1": -0.64, "Cl2": -0.52}, "mean_basin_volumes_Å3": {"Tl": 30.8, "Ni": 9.0, "Cl": 26.7}}, "structure": {"cell": {"a": 6.647, "c": 4.855}, "sites": [["Tl", "2e", 0, 0.5, 0.5], ["Ni", "1a", 0, 0, 0], ["Cl", "1b", 0, 0, 0.5], ["Cl", "4j", 0.2392, 0.2392, 0]], "relaxed_in": "r²SCAN+U+rVV10 (U = 2.4 eV on Ni)", "starting_structure": "a calculated one from the Alexandria database"}, "ground_state": {"method": "r²SCAN+U+rVV10", "program": "our DFT code", "energy_above_hull_meV_per_atom": 153, "magnetic_order": "antiferromagnetic"}, "notes_on_the_results": {"notes": ["The basins leave out 5% of the cell, where the density is under 0.001 electrons per bohr³."]}, "run_times": {"this_property": ["Our DFT code, r²SCAN+U+rVV10 single point with Bader charges (16 atoms, 96 k-points, spin-polarised): 32 s on 16 vCPUs (Intel Xeon)."]}}